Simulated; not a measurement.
{"film": "amorphous In–Zn oxide (In:Zn = 1:1)", "defect": "one F in place of an O", "series": "F atoms in place of O in amorphous In–Zn oxide (In:Zn = 1:1), from site to site", "method": "Plane-wave PAW DFT in our DFT code, at the one k-point (¼, ¼, ¼) and at the film's own fixed lattice. r²SCAN found the structures, with the middle of a smooth cutoff at 330 eV in the searches and then at 540 eV. HSE06, DD-PBE0 and HISS are single points at those structures, at 510 eV. DD-PBE0 has 1/ε∞ = 0.248 of exact exchange, by the film's calculated ε∞, and HISS is a double range-separated hybrid. An even number of electrons was relaxed without spin, and then tested for a lower magnetic state in r²SCAN, but not in the hybrids. \"HSE06, relaxed\" is no single point, but has each structure converged again in HSE06. At each charge DFT relaxed starting structures about the site. Where a first round of those gave a form of the wanted sort, with an even number of electrons, a learned potential proposed more. The lowest form of that sort was taken, which needn't be the lowest in the cell. Where hops were searched, it then settled, step by step, into any lower minimum that it reaches with its charge kept, either over less than 0.2 eV or, if that minimum is no hop away, by a way no higher than its lowest hop. The film wasn't annealed about it. At +1 it's the ion F⁻ at the chosen O's site, or within 2.5 Å of it. At −1, r²SCAN searched for a form that traps two further electrons on metals, of which one lies within 4.2 Å of that site or of the ion. Where there is none, or the level (+1/−1) lies over the conduction edge, it's a shallow donor as far as this search shows, and any such trap is at most metastable. Its starts had the ion at or beside its site, so that form and level are for an ion that has had no time to diffuse away. Parting into a neutral vacancy and a distant ion is often lower, and is estimated apart, where both were calculated. That adds the vacancy's formation energy to that of the added ion that is its cell's lowest in r²SCAN, with no interaction or barrier. Charge 0 wasn't searched, since all three traps of one electron that we tested gave it to the band in a larger cell. A formation energy has the Fermi level at the same method's conduction edge, counts F from ½F₂ and O from ½O₂ at rest, and has Kumagai and Oba's correction for a charge's images. A level (q/q′) is the Fermi level at which those charges' lowest forms tie. Unless they say otherwise, levels are counted from the same method's conduction edge in the perfect cell, with its atoms at rest, so a positive one is in the band. The valence edge is that cell's highest filled level, and a level under it means that the holes would rather be in the band. Two charges' forms may lie at different places, and what is calculated from both then includes the energy of that move. The edges are from a 2×2×2 mesh through Γ. Electrons that spread over more than a quarter of the atoms are the band's, and give no value. Atoms' charges and spins, lengths and harmonic wavenumbers are r²SCAN's, the last with all but the defect's own atoms held. A free energy adds the ideal gases, those atoms' modes and an O₂'s spin states, less the chosen O's three modes for each O of the film that those atoms include or replace, and no other change in the film's vibrations or edges. To see whether the glass itself had relaxed, each of r²SCAN's forms was undone and relaxed, which can miss a gain. A form one hop away wasn't, and may include one. It's the end of a hop that was recorded, and others may end lower. In, Ga and Zn count as bonded to O, F or N within 2.65, 2.35 and 2.5 Å, and to Cl within 0.35 more. Two anions are bonded within 2.1 Å, or 2.3 with Cl. A metal's count of O leaves out an added O₂. Its bond to O is broken or made if it passes that length by 0.15 Å on both sides. Coordinates are in Å from the middle of the defect's anions, or from the O that has most of a lone hole, as are a form's distances to the chosen site and to other forms. The film's change leaves out any atom that is added or taken out, with its bonds.", "film's_making": "The film is modelled by 7 cubic, periodic and stoichiometric cells of 162 atoms, with no surface and no hydrogen of their own. A learned potential cooled each from a melt, at 10 K/ps from 1,900 to 700 K, at no pressure. 5 more of this film's cells were dropped for beginning to crystallise. r²SCAN relaxed the cells to zero pressure, though a cube keeps a shear stress of about 1 GPa, and aged them: it put a vacancy (neutral, and +2) or a proton at each O, or a hydride beside each metal atom, relaxed, undid that and relaxed again, and kept any form that was over 0.04 eV lower with no O–O or metal–metal bond. A wider search can still find lower ones. A sputtered or ALD film isn't made so, and its structure may differ.", "known_errors": "At 30 sites of ten such defects in three compositions, r²SCAN's search was repeated with up to twice the starts and other random shakes. Of their 55 forms, 51 kept their energy within 0.05 eV. The other four differed by 0.3 to 0.5 eV (20 to 35% of r²SCAN's mean gap), two each way, so a search can miss a lower form. The two that fell were among the five traps beside F or Cl, so the level (+1/−1) may well be too high, there by 0.15 eV. In cells four times as large, relaxed again in r²SCAN at the lower cutoff and with no new search, 55 formation energies moved by 0.13 eV, and 39 levels by 0.12 (root mean squares; both about 9% of that gap). Those of charged added O, of two holes and of two trapped electrons moved by up to 0.5. At the same structures, 16 r²SCAN levels differed in VASP by 0.04 eV, and 47 formation energies by 0.08 (root mean squares; 3 and 6% of that gap). From each method's conduction edge, 27 two-electron levels of added O, and of N, F or Cl in an O's place, lay on average 0.60 eV higher in r²SCAN than in the RPA with G₀W₀'s edge, and 0.42 higher in HSE06 (20 and 14% of G₀W₀'s gap). DD-PBE0's and HISS's differed from the RPA's by 2 and 4% of it (root mean squares).", "lab_check": "No energy or level of this defect in an amorphous film was compared with a measurement, so those and their trends with composition are unchecked. In crystals, the enthalpies of making ZnF₂ and GaF₃ from their metals' oxides and F₂, with O₂ given off, were compared with measured ones, at 298 K and with r²SCAN's harmonic modes. HSE06's were 2.5% off (0.05 eV for each F; a root mean square), within our bar of 0.2 eV, r²SCAN's and DD-PBE0's 3%, and HISS's 6%. In crystalline In₂O₃ and ZnO, r²SCAN's search found no form that traps further electrons. That agrees with measured films of In₂O₃ and (Mg,Zn)O, in which F is a shallow donor, though most of their F gives no carrier. HSE06's gap of amorphous InGaZnO₄ is 21% under measured ones, and DD-PBE0's and HISS's are 8 to 9% over.", "cell": {"atoms": "In36 Zn36 O90", "side_Å": 12.81, "film's_density_g/cm³": 6.32}, "site": "cell 7, site 131 (In3Zn), an O that was chosen at random, apart from its cell's others", "that_O_in_the_perfect_film": {"its_metals_(and_how_many_O_each_has)": "Zn at 1.93 Å (4 O), In at 2.11 Å (6 O), In at 2.13 Å (6 O), In at 2.62 Å (6 O)", "Bader_charge_e": -1.31, "electron's_potential_energy_over_the_mean_at_O_eV": -0.17, "atoms_within_3.5_Å_of_it_xyz": "O 0.00 0.00 0.00; Zn -1.29 1.43 0.16; In 0.98 -0.15 1.86; In -1.09 -0.82 -1.63; In 2.06 0.55 -1.52; O 2.72 0.15 0.41; O 0.49 0.10 -2.85; O 1.30 -2.27 1.40; O -2.56 0.84 -1.26; In -0.54 -2.87 0.57; O 0.01 -2.73 -1.52; O -2.68 0.86 1.41; O -2.42 -2.19 -0.32; O -0.60 3.21 0.39; O -0.35 0.73 3.31; Zn 2.91 -1.77 0.27; O 1.88 2.60 -1.34; O 1.83 2.17 2.04"}, "cell's_gap_eV": {"r²SCAN": 0.79, "HSE06": 1.88, "DD-PBE0": 2.55, "HISS": 2.76, "HSE06, relaxed": 1.96}, "calculated_static_permittivity_in_the_correction": 14.6, "charges": [{"charge": "+1", "starting_structures": "25", "it_is": "a fluoride ion", "its_anions": [{"atom": "F", "its_metals_(and_how_many_O_each_has)": "Zn at 2.07 Å (3 O), In at 2.17 Å (5 O), In at 2.26 Å (5 O)", "Bader_charge_e": -0.81}], "from_the_chosen_site_Å": 0.3, "film's_change": {"furthest_move": "Zn by 0.26 Å", "bonds_broken": "1 In–O"}, "atoms_within_3.5_Å_xyz": "F 0.00 0.00 0.00; Zn -1.28 1.63 -0.14; In 1.19 -0.09 1.81; In -0.86 -0.82 -1.92; O 2.73 0.26 0.22; O -2.18 0.77 -1.56; O 1.46 -2.15 1.22; In -0.35 -2.82 0.40; O -2.52 0.98 1.19; O 0.74 0.19 -2.96; O -2.20 -2.13 -0.52; In 2.45 0.69 -1.81; O 0.25 -2.64 -1.70; O -1.43 -2.01 2.09; O -0.15 0.83 3.14; O -0.40 3.27 0.21; Zn 3.06 -1.65 0.06", "its_own_atoms'_wavenumbers_cm⁻¹": [404, 267, 154], "formation_energy_eV": {"r²SCAN": -1.31, "HSE06": -1.15, "DD-PBE0": -0.85, "HISS": -0.83, "HSE06, relaxed": -1.11}, "of_which_the_images'_correction_in_r²SCAN_eV": 0.12, "to_add_for_a_free_energy_eV": {"against": "1 bar of F₂ and 0.2 bar of O₂", "100 °C": -0.06, "250 °C": -0.09, "400 °C": -0.11}}, {"charge": "−1", "starting_structures": "45, of which 35 shared their charge with a band, or had no bond to hold it", "it_is": "a fluoride ion, with two electrons trapped near it", "its_anions": [{"atom": "F", "its_metals_(and_how_many_O_each_has)": "Zn at 2.15 Å (2 O), In at 2.16 Å (5 O), In at 2.26 Å (5 O)", "Bader_charge_e": -0.82}], "trapped_electrons": {"of_the_highest_filled_level": "Zn with 2 O has 19% (and gains 0.56 e), Zn with 3 O has 15% (and gains 0.45 e)", "closest_of_those_metals": "Zn–Zn at 2.38 Å, against 2.86 in the perfect film"}, "from_the_chosen_site_Å": 0.27, "film's_change": {"furthest_move": "O by 2.08 Å", "move_over_0.5_Å": "1 O and 1 In", "bonds_broken": "2 In–O and 2 Zn–O", "bonds_made": "1 In–O and 1 Zn–O"}, "atoms_within_3.5_Å_xyz": "F 0.00 0.00 0.00; Zn -1.27 1.71 -0.25; In 1.22 -0.08 1.79; In -0.85 -0.90 -1.89; O -2.28 0.56 -1.47; O 2.81 0.17 0.18; O 1.49 -2.18 1.21; O -2.48 1.00 1.17; In -0.33 -2.88 0.44; O 0.73 0.15 -2.92; In 2.43 0.71 -1.78; O -2.17 -2.23 -0.52; O 0.26 -2.71 -1.68; O -1.43 -1.98 2.07; O -0.17 0.77 3.16; O 2.05 2.06 1.81; In -3.08 -1.09 1.07", "its_own_atoms'_wavenumbers_cm⁻¹": [393, 232, 151], "trapped_electrons'_Kohn–Sham_level_from_the_conduction_edge_eV": {"r²SCAN": -0.15, "HSE06": -0.71, "DD-PBE0": -1.35, "HISS": -1.21, "HSE06, relaxed": -0.79}, "formation_energy_eV": {"r²SCAN": 1.86, "HSE06": 1.76, "DD-PBE0": 1.47, "HISS": 1.6, "HSE06, relaxed": 1.7}, "of_which_the_images'_correction_in_r²SCAN_eV": 0.06, "to_add_for_a_free_energy_eV": {"against": "1 bar of F₂ and 0.2 bar of O₂", "100 °C": -0.07}}], "between_the_charges'_forms_in_r²SCAN_Å": {"+1 and −1": 0.1}, "levels_from_the_conduction_edge_eV": {"(+1/−1)": {"r²SCAN": 1.58, "HSE06": 1.45, "DD-PBE0": 1.16, "HISS": 1.21, "HSE06, relaxed": 1.4}}, "stablest_of_these_charges_at_the_conduction_edge,_before_any_hop": {"r²SCAN": "+1", "HSE06": "+1", "DD-PBE0": "+1", "HISS": "+1", "HSE06, relaxed": "+1"}, "those_methods_agree_on_it": true, "formation_energy_of_this_site's_bare_vacancy,_before_any_settling_elsewhere,_by_charge_eV": {"+2": {"r²SCAN": 3.04, "HSE06": 3.13, "DD-PBE0": 3.74, "HISS": 4.29, "HSE06, relaxed": 3.15}, "0": {"r²SCAN": 3.36, "HSE06": 3.15, "DD-PBE0": 3.17, "HISS": 3.67, "HSE06, relaxed": 3.15}}, "energy_of_filling_it_from_½F₂,_with_electrons_at_the_conduction_edge_eV": {"from charge 0 to +1": {"r²SCAN": -4.67, "HSE06": -4.3, "DD-PBE0": -4.02, "HISS": -4.5, "HSE06, relaxed": -4.26}, "from charge +2 to +1": {"r²SCAN": -4.35, "HSE06": -4.28, "DD-PBE0": -4.59, "HISS": -5.12, "HSE06, relaxed": -4.26}}, "if_it_parts_into_that_vacancy_and_a_distant_ion": {"added_ions_compared_in_this_cell": 2, "formation_energy_of_the_lowest_at_−1_eV": {"r²SCAN": -3.09, "HSE06": -3.04, "DD-PBE0": -3.34, "HISS": -3.7, "HSE06, relaxed": -3.07}, "its_sum_with_the_neutral_vacancy's_eV": {"r²SCAN": 0.27, "HSE06": 0.12, "DD-PBE0": -0.17, "HISS": -0.04, "HSE06, relaxed": 0.07}, "that_sum_over_the_searched_form_at_−1_eV": {"r²SCAN": -1.58, "HSE06": -1.64, "DD-PBE0": -1.64, "HISS": -1.63, "HSE06, relaxed": -1.62}, "level_(+1/−1)_with_that_sum,_from_the_conduction_edge_eV": {"r²SCAN": 0.79, "HSE06": 0.63, "DD-PBE0": 0.34, "HISS": 0.4, "HSE06, relaxed": 0.59}}, "notes": ["At charge −1, in r²SCAN, the highest filled level lies over the conduction edge or within 0.3 eV of it, so in a larger cell the band may take its electrons.", "In r²SCAN, HSE06, DD-PBE0, HISS and relaxed HSE06 it's a shallow donor here, unless the ion can leave its site behind, and this form at −1 is at most metastable."], "note_on_the_runs": "A run of rough relaxations has up to four, with the time of all and the steps of the longest.", "run_times": ["rough r²SCAN relaxations of a search, in our DFT code, 29 runs (162 atoms): 86 to 2,006 s each on 4 vCPUs (AMD EPYC, Intel Xeon).", "relaxations with a learned potential, and not DFT (162 atoms): 6 s on one shared H100.", "r²SCAN relaxation and single point, in our DFT code, 2 runs (162 atoms): 222 to 256 s each on 8 vCPUs (AMD EPYC, Intel Xeon).", "single points in HSE06, DD-PBE0, HISS, with the search for lower states, in our DFT code, 2 runs (162 atoms): 38 to 49 s each on one H100.", "HSE06 relaxation and single point, in our DFT code, 2 runs (162 atoms): 22 to 26 s each on one H100.", "r²SCAN force constants by finite differences, in our DFT code, 3 runs (162 atoms): 169 to 676 s each on 8 vCPUs (AMD EPYC, Intel Xeon).", "the molecule F₂ in each method, with its modes, in our DFT code (2 atoms): 193 s on 8 vCPUs (Intel Xeon).", "the molecule O₂ in each method, in our DFT code (2 atoms): 44 s on one H200.", "rough r²SCAN relaxations of a search, in our DFT code (162 atoms): 11 s on one H200.", "r²SCAN relaxation and single point, in our DFT code (162 atoms): 11 s on one H200.", "single points in HSE06, DD-PBE0, HISS, with the search for lower states, in our DFT code (162 atoms): 60 s on one H200.", "HSE06 relaxation and single point, in our DFT code (162 atoms): 21 s on one H200.", "single points in r²SCAN, HSE06, DD-PBE0, HISS, with the search for lower states, in our DFT code (162 atoms): 129 s on one H200.", "single points in HSE06, with the search for lower states, in our DFT code (162 atoms): 36 s on one H200."]}